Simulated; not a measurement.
{"formula": "CdInNpBr6", "space_group": "P-31c", "property": "relaxed structure and formation energy", "method": {"name": "r²SCAN+U (U = 1 eV on Np)", "program": "dft", "known_error": "On 18 oxides and halides of Np and Pu in our tests, each left out of the fit of its elements' energies, it missed measured formation enthalpies by 0.04 eV per atom on average, but, partly against estimated enthalpies, it put some halides 0.05 to 0.27 too low."}, "notes": ["A learned potential took the relaxation's first steps, and DFT finished it. No distortion of lower symmetry was looked for, except any that an order of spins or orbitals brings, so the crystal may be unstable against one.", "The values with spin–orbit coupling rest on a further run, with no atom moved and the spins started along c. All the others leave it out.", "The hull is built from a list of measured and predicted phases of these elements, in the same method. Most of those were relaxed by a learned potential and then loosely by DFT, which in a few left the potential's cell as it was.", "The energies of the metals with a U, and of O₂, F₂ and Cl₂, each have a shift that is fitted to measured formation enthalpies.", "In our tests on halides, partly against estimated enthalpies, the method favoured trivalent Np too much, by up to 0.25 eV per atom, which bears on the energy above the hull.", "Our list of phases has no other structure of this formula, so none was compared.", "The moments on neptunium are the spins alone, without the orbital moment, which opposes the spin and is usually as large or larger. The real moments on neptunium, and their order, may be quite different, or they may vanish.", "Neptunium has no stable isotope, so this crystal is radioactive.", "The formation energy isn't corrected for spin–orbit coupling.", "In our tests on NpO₂ and PuO₂, the gap in r²SCAN+U was 0.9 to 1.4 eV too narrow (against the measured gaps in McCleskey et al., J. Appl. Phys. 113, 013515, 2013).", "With spin–orbit coupling a gap in r²SCAN+U is usually too narrow, so it needn't be nearer the real one than the gap without.", "r²SCAN+U can choose the wrong magnetic order, or give one to a crystal that really has none."], "caution": "Some of these results are doubtful; see the notes after them.", "structure": {"cell": {"a": 7.397, "c": 14.047}, "sites": [["Cd", "2c", "1/3", "2/3", 0.25], ["In", "2b", 0, 0, 0], ["Np", "2d", "2/3", "1/3", 0.25], ["Br", "12i", 0.0132, 0.3714, 0.1352]], "relaxed_in": "r²SCAN+U (U = 1 eV on Np)", "before_relaxation": {"source": "a calculated one from the Alexandria database", "space_group": "P-31c", "cell": {"a": 7.418, "c": 14.275}, "sites": [["Cd", "2c", "1/3", "2/3", 0.25], ["In", "2b", 0, 0, 0], ["Np", "2d", "2/3", "1/3", 0.25], ["Br", "12i", 0.0073, 0.3702, 0.1361]]}}, "values": {"formation_energy_eV_per_atom": -1.36, "energy_above_hull_meV_per_atom": 48, "band_gap_eV": 2.47, "gap_is_direct": false, "least_direct_gap_eV": 2.57, "density_g_per_cm3": 4.71, "volume_Å3_per_atom": 36.98, "magnetic_order": "ferromagnetic", "kind_of_order_is_decided_in_this_method": false, "net_moment_μB_per_formula_unit": 4.0, "band_gap_with_spin_orbit_eV": 2.24, "dimensions_of_bonding": 3, "is_polar": false, "nearest_neighbours_Å": {"Cd–Br": 2.79, "Np–Br": 2.92, "In–Br": 3.3}, "neighbours": {"Cd": "6 Br at 2.79 Å [CdBr₆ octahedron, angles 86 to 95°]", "In": "6 Br at 3.30 Å [InBr₆ octahedron]", "Np": "6 Br at 2.92 Å [NpBr₆ octahedron, angles 81 to 95°]", "Br": "1 Cd at 2.79 Å, 1 Np at 2.92 Å and 1 In at 3.30 Å"}, "lowest_mixture_of_other_formulas": [{"formula": "In2NpBr5", "space_group": "Pnma", "share_of_atoms": 0.444, "formation_energy_eV_per_atom": -1.382, "structure_is_from": "Alexandria"}, {"formula": "CdBr2", "space_group": "P6_3mc", "share_of_atoms": 0.333, "formation_energy_eV_per_atom": -1.066, "structure_is_from": "the Materials Project"}, {"formula": "NpBr3", "space_group": "P6_3/m", "share_of_atoms": 0.222, "formation_energy_eV_per_atom": -1.975, "structure_is_from": "the Materials Project"}], "energy_above_that_mixture_meV_per_atom": 48}, "notes_on_the_results": {"notes": ["Through its 6 Br, Cd shares edges with 3 Np, and corners with 6 In. Through its 6 Br, In shares corners with 6 Cd and 6 Np. Through its 6 Br, Np shares edges with 3 Cd, and corners with 6 In.", "The formation energy is relative to hcp Cd, tetragonal In, Np's fitted energy and solid Br₂.", "The magnetic order is undecided, since the lowest states are too close to rank with confidence. The spins lie 7.4 Å or more apart and hardly couple, so they would be paramagnetic at all but the lowest temperatures.", "The gap depends on the order: in r²SCAN+U and on the same k-points, another state, with opposed spins and no net moment, has a gap that is 0.13 eV wider.", "Occupations of the f shells' natural orbitals, out of 1 for each spin, with U = 1 eV on Np: Np, majority 1.00 × 4, 0.04, 0.02 × 2 and minority 0.04, 0.03 × 2, 0.01 × 3, 0.00. These 5f orbitals are found without spin–orbit coupling, which would mix them, so the real states are combinations of them.", "The electrons with a U may settle in several states, and this is the lowest that a search found in this cell.", "The band gap is indirect, from a point near k = (0.33, 0.33, 0.34) to Γ. Both edges of the gap belong to the majority spin. The least direct gap within one spin lies at Γ. Here k is in the reciprocal axes of the conventional cell."]}, "run_times": {"relaxation_and_ground_state": ["The learned potential PET-OMat, first guess at the structure, which DFT may not use (18 atoms): 13 s on 4 vCPUs (AMD EPYC).", "r²SCAN+U single point, 8 runs (18 atoms, spin-polarised): from 49 s (12 k-points, light settings) to 5.3 min (18 k-points) on 4 vCPUs (Intel Xeon), summing to 15 min.", "r²SCAN+U single point, 4 runs (36 atoms, spin-polarised, light settings): from 20 s (9 k-points) to 64 s (16 k-points) on 16 vCPUs (Intel Xeon), summing to 2.3 min.", "r²SCAN+U search for the lowest filling of the orbitals, 2 runs (18 atoms, 4 k-points, spin-polarised, light settings): 29 to 51 s each on 4 vCPUs (Intel Xeon).", "r²SCAN+U relaxation, 3 runs (18 atoms, spin-polarised): from 77 s (75 k-points, 2 steps) to 3.0 min (18 k-points, 9 steps) on 16 vCPUs (Intel Xeon), summing to 6.9 min.", "r²SCAN+U single point with band energies, 3 runs (18 atoms, spin-polarised): from 41 s (12 k-points, bands at 12 k-points) to 75 s (75 k-points, bands at 21 k-points) on 16 vCPUs (Intel Xeon), summing to 3.1 min.", "r²SCAN+U+SOC single point with band energies, 2 runs (18 atoms, 12 k-points): 3.8 min (bands at 12 k-points) and 23 min (with a search for the band edges over many further k-points) on 16 vCPUs (Intel Xeon).", "Together these used 12 vCPU-hours."]}}